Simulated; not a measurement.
{"formula": "Cd0.625Zn0.375GeP2", "space_group": "I-42d", "property": "random alloy", "of": {"alloy": "Cd1-xZnxGeP2", "x": 0.375}, "method": {"name": "r²SCAN on a special quasirandom cell of 128 atoms, at 0 K and without the entropy of mixing; the gap is HSE06's without spin–orbit coupling, self-consistent on one k-point, plus what a dense mesh adds in the end members, and with degenerate band edges averaged", "program": "The DFT code, and icet 4.0 for the arrangement", "known_error": "In our tests on 14 alloys of tetrahedral semiconductors, the gap (with spin–orbit coupling, where that was calculated) was on average 0.2 eV narrower than the measured one (mostly at low temperature); outside the nitrides the bowing was on average 0.1 eV off, and usually too small; and six alloys' interaction parameters lay on average 0.03 eV from those fitted to phase diagrams, usually above."}, "notes": ["A point with no name holds a band edge of an end member, and in the alloy may lie on a valley's slope.", "The distances are means over each shared site's 4 nearest atoms.", "Our list of phases has no other structure of this formula, so none was compared.", "Coordinates of k are in the reciprocal axes of the conventional cell."], "structure": {"cell": {"a": 5.635, "c": 10.827}, "sites": [[{"Cd": 0.625, "Zn": 0.375}, "4a", 0, 0, 0], ["Ge", "4b", 0, 0, 0.5], ["P", "8d", 0.2727, 0.25, 0.125]], "relaxed_in": "r²SCAN", "starting_structure": "one between the relaxed CdGeP2 and ZnGeP2, both begun in the structure of CdGeP2, which is a measured one from the Crystallography Open Database"}, "values": {"band_gap_eV": 1.82, "band_gap_with_spin_orbit_eV": 1.81, "gap_type": "direct", "valence_top_at": "Γ", "conduction_bottom_at": "Γ", "gaps_to_the_conduction_edge_at_other_points_eV": {"zone-boundary point k = (0.5, 0.5, 0)": 1.93, "near k = (0.14, 0, 1)": 1.98}, "bowing_at_this_x_eV": 0.46, "end_members_gaps_in_this_structure_eV": {"CdGeP2": 1.67, "ZnGeP2": 1.89}, "mixing_energy_meV_per_atom": 10.8, "interaction_parameter_eV_per_shared_site": 0.185, "formation_energy_eV_per_atom": -0.205, "density_g_per_cm3": 4.43, "volume_Å3_per_atom": 21.49, "volume_above_vegards_law_percent": 0.0, "mean_nearest_neighbour_distances_Å": {"Cd–P": 2.54, "Zn–P": 2.4}}, "ground_state": {"method": "r²SCAN", "program": "dft", "energy_above_hull_meV_per_atom": 11}, "notes_on_the_results": {"notes": ["Two conduction states at Γ cross in this series. One is zinc blende's s-like state, which is the lower of the two in CdGeP2. The cations' order folds the other to Γ from zinc blende's zone boundary, and it's the lower in ZnGeP2, whose least gap needn't be at Γ. This cell's edge is the s-like one, by an unfolding of its semilocal levels onto zinc blende, with the shift that HSE06 gives them in the end members. The bowing is taken between the end members' HSE06 gaps to that same state, which are 1.67 eV in CdGeP2 and 2.36 in ZnGeP2.", "The structure is the supercell's average, in CdGeP2's symmetry, and the atoms lie up to 0.16 Å from its sites. A learned potential took the relaxation's first steps, and DFT finished it.", "The formation energy is relative to hcp Zn, hcp Cd, diamond Ge and black P (measured enthalpies start from red P or else from white P, which lies higher)."]}, "run_times": {"this_property": ["r²SCAN single point, 7 runs (8 atoms): from 6 s (75 k-points, spin-polarised) to 13 s (128 k-points) on 4 vCPUs (AMD EPYC), summing to 62 s.", "r²SCAN relaxation, 3 runs (8 atoms): from 6 s (75 k-points, 4 steps) to 7 s (36 k-points, 5 steps) on 4 vCPUs (AMD EPYC), summing to 20 s.", "r²SCAN relaxation (128 atoms, 2×2×2 k-mesh, 4 steps): 2.4 min on 16 vCPUs (AMD EPYC).", "r²SCAN single point with band energies, 6 runs (8 atoms): from 4 s (75 k-points, bands at 3 k-points) to 12 s (75 k-points, bands at 62 k-points) on 4 vCPUs (AMD EPYC), summing to 45 s.", "r²SCAN single point with band energies (128 atoms, 1 k-point, bands at 6 k-points): 92 s on 16 vCPUs (AMD EPYC).", "The learned potential PET-MAD, first guess at the structure, which DFT may not use (8 atoms): 14 s on 4 vCPUs (AMD EPYC).", "The learned potential PET-MAD, relaxations of the shaken end members, with the choice of their supercell (128 atoms): 78 s on 4 vCPUs (AMD EPYC).", "HSE06 single point with band energies, 4 runs (8 atoms, bands at 4 k-points): from 18 s (16 k-points) to 31 s (5×5×5 k-mesh) on 16 vCPUs (AMD EPYC), summing to 95 s.", "icet and the learned potential PET-MAD, search for a special quasirandom structure, and its relaxation to start DFT from (128 atoms): 85 s on 4 vCPUs (AMD EPYC).", "r²SCAN+SOC single point with band energies, 2 runs (8 atoms, 16 k-points, bands at 4 k-points): 14 to 18 s each on 4 vCPUs (AMD EPYC).", "HSE06 single point with unfolded bands (128 atoms, 1 k-point, bands at 3 k-points): 25 min on 32 vCPUs (AMD EPYC).", "HSE06 single point with unfolded bands, 2 runs (8 atoms, 16 k-points, bands at 2 k-points): 89 s to 1.9 min each on 16 vCPUs (Intel Xeon).", "r²SCAN single point with unfolded bands, 3 runs (bands at 2 k-points): from 7 s (8 atoms, 16 k-points) to 6.2 min (128 atoms, 1 k-point) on 16 vCPUs (Intel Xeon), summing to 6.5 min.", "Together these used 18 vCPU-hours.", "Its runs, timed or not, include those on its pure end members."]}}